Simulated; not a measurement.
{"film": "amorphous sp²-bonded BN", "guest": "Ge", "method": "Plane-wave PAW DFT in our DFT code, at Γ, in fixed periodic cells with one added atom of the guest. Many starts were proposed by a learned potential, and r²SCAN found every structure here, with a cutoff of 330 eV, coarse grids and a held total spin. Energies are single points at those structures, with a free spin and the program's search for lower electronic states, in r²SCAN, r²SCAN+rVV10 and PBEsol at 570 eV, and in HSE06 and DD-PBE0 at 510 eV. (The cutoffs are smooth, and the program's warnings quote their upper ends, 10% higher.) Another method may prefer another site, spin or path than r²SCAN's. DD-PBE0 is PBE0 with 1/ε∞ of exact exchange, here 0.27. A full shell with a wide gap was tested for a magnetic state only in r²SCAN. There is no spin–orbit coupling, and no thermal or zero-point term. A cell's highest filled and lowest empty Kohn–Sham levels are given where they lie at the guest, shifted for its images, which can put them outside the gap.", "cells": "The film is modelled by 5 periodic cells, with no surface, which were chosen from 12 for a low energy and a wide gap. Each was built from chosen groups, with no dangling bond, by Wooten, Winer and Weaire's bond switching on our own rough springs, at a chosen 2.1 g/cm³, so its chemistry is assumed, and a deposited film has more defects. The learned potential PET-MAD-S 1.6 then relaxed each, with or without a brief anneal, and kept whichever of 20 or more local disturbances lowered it, and r²SCAN+rVV10 relaxed it to zero stress. This record uses 3 of them.", "check_against_measurements": "We found no measured energy of solution or charge level to check these against. Ten ions' bonds in silica, two silicate glasses and As₂Se₃ were a mean of 3.7% from those in X-ray absorption, and mostly too long, which missed our mark of 3%. The measured ions have compensating charges nearby, which these lack, and six are in a glass of another composition.", "known_errors": "Cells scatter by a median 0.14 eV, and in 10 trials another seed's first search moved the stablest energy by a mean of 0.15 eV (each about 6% of a typical one), and at worst by 0.65 eV. In cells four times as large, 9 energies at charge +1 moved by a mean of 0.02 eV (about 1%), 16 at +2 by 0.10 eV (2%), and 10 at higher charges by 0.25 eV (5%), and at worst by 0.53 eV. About a tenth of charged sites have a potential that is centred away from the guest, and can be further off. VASP's r²SCAN, at the same structures, differed from 21 energies of solution by a mean of 0.04 eV (1.5%). A search twice as hard found a site over 0.1 eV lower for 16 of 81 charges, and ended that much higher for 3. Real films have rarer and deeper sites, and other defects, than a few small cells do, and their density may differ.", "film_alone": {"atoms_in_a_cell": {"B": 66, "N": 66}, "density_g_per_cm3": 2.14, "r²SCAN_permittivity_at_Γ_as_a_median_of_three_cells": {"static": 5.74, "optical": 3.69}, "gap_at_Γ_eV": {"r²SCAN": 2.53, "r²SCAN+rVV10": 2.5, "PBEsol": 1.99, "HSE06": 3.39, "DD-PBE0": 4.33}, "flaws_summed_over_these_cells": {"B with 4 bonds": 2}}, "definitions": "An energy of solution is that of moving one atom from its own crystal (diamond-type Ge, relaxed in each semilocal method on a dense mesh), or from the vacuum, to the lowest site found in a cell. Any electrons go to or from the middle of that method's gap. A real contact sets another Fermi level, and each eV higher adds the charge × 1 eV, so a negative energy needn't mean that the metal dissolves. A charge is the whole cell's, and needn't be the guest's oxidation state. Its images are corrected by Kumagai and Oba's scheme. Charges from 0 to +3 were tried. A learned potential relaxed over 100 starts in a cell, in its voids and its bonds, and at each charge r²SCAN relaxed the lowest few and some others. In cell 2 r²SCAN also started from low sites found there for Sn. The guest replaces no atom, so a slow reaction with the film could end lower. A charge has values only if r²SCAN leaves no loose electron, hole or spin in the film in at least half of the cells, though the film's own bonds may take up or give a pair of electrons. A level under 0 or over the gap lies in a band. Two of the film's atoms count as bonded up to 0.33 Å over their covalent radii's sum, unless both are Si, Ge, B or P and they share two or more N, O or C neighbours. A bond is listed as broken or made only if their distance also changes by over 0.5 Å, and a metal's contacts with metals, Si or Ge aren't listed.", "stablest_charge_at_mid-gap": {"r²SCAN": "0", "r²SCAN+rVV10": "0", "PBEsol": "0", "HSE06": "0", "DD-PBE0": "+2"}, "references'_moments_μB": {"the_free_atom": 2.0}, "mean_charge_levels_over_the_valence_edge_eV": {"r²SCAN": {"+2/0": 1.04}, "r²SCAN+rVV10": {"+2/0": 1.02}, "PBEsol": {"+2/0": 0.81}, "HSE06": {"+2/0": 1.68}, "DD-PBE0": {"+2/0": 2.18}}, "methods_agree_on": {"the_stablest_charge": false, "the_sign_from_its_crystal": false, "the_sign_from_the_free_atom": true}, "charges_with_no_value": {"+3": "In r²SCAN a hole lies in the film, or in a new bond between its anions, in most or all of the cells."}, "doubts": ["Some of these results are doubtful; see the notes after them."], "notes_on_the_results": {"doubts": ["No lower charge than the stablest was tried.", "At charge 0 in cell 1, the guest binds to or undoes a flaw of the cell's own (B with 4 bonds), which may hold some of the charge, and may be rarer in a real film.", "At charge 0 in cell 2, in r²SCAN, r²SCAN+rVV10, PBEsol and HSE06, an electron lies in the film, away from the guest.", "At charge 0 in cell 2, the state in r²SCAN, r²SCAN+rVV10, PBEsol, HSE06 and DD-PBE0 has a moment of about 0 μB, but the structure was found with 2.", "At charge 0 in cell 2, the program questions the state or energy in r²SCAN, r²SCAN+rVV10 and PBEsol (cancelled_moments).", "At charge 0 in cell 2, the film ends 2.57 eV lower in r²SCAN once the guest is taken out again, and that gain isn't counted.", "At charge 0 in cell 3, the film is close to its structure at another charge, which ends 1.89 eV lower in r²SCAN once the guest is taken out, and that gain isn't counted here either.", "At charge 0, the cells' sites rank quite differently in PBEsol than in r²SCAN, so the mean there is probably too high, and its levels unsure.", "At charge +1 in cell 1, the guest binds to or undoes a flaw of the cell's own (B with 4 bonds), which may hold some of the charge, and may be rarer in a real film.", "At charge +1 in cell 2, the film ends 2.57 eV lower in r²SCAN once the guest is taken out again, and that gain isn't counted.", "At charge +1 in cell 3, the film ends 1.89 eV lower in r²SCAN once the guest is taken out again, and that gain isn't counted.", "At charge +2 in cell 2, the film ends 2.57 eV lower in r²SCAN once the guest is taken out again, and that gain isn't counted.", "At charge +2 in cell 3, the film ends 1.88 eV lower in r²SCAN once the guest is taken out again, and that gain isn't counted."]}, "run_times": ["the guest's starting places, by geometry alone, 3 runs: 22 s each on 4 vCPUs (Intel Xeon).", "relaxations with a learned potential, and not DFT, 24 runs (133 atoms): 6 to 27 s each on one shared H100.", "relaxations at each charge, in r²SCAN at the searches' cutoff, in our DFT code, 3 runs (133 atoms): 2,914 to 3,104 s each on 8 vCPUs (AMD EPYC 9755, Intel Xeon).", "single points in r²SCAN, then r²SCAN+rVV10, then PBEsol, with the search for lower states, in our DFT code, 12 runs (132 to 133 atoms): 33 to 290 s each on 8 vCPUs (AMD EPYC, AMD EPYC 9755, Intel Xeon).", "single points in HSE06, then DD-PBE0, with the search for lower states, in our DFT code, 3 runs (132 atoms): 12 to 15 s each on one H200.", "relaxations of the film with the guest taken out, in r²SCAN at the searches' cutoff, in our DFT code, 9 runs (132 atoms): 92 to 369 s each on 4 vCPUs (AMD EPYC 9755).", "single points in r²SCAN, with the search for lower states, in our DFT code, 9 runs (132 atoms): 39 to 250 s each on 8 vCPUs (AMD EPYC 9755, Intel Xeon).", "single points in HSE06, then DD-PBE0, with the search for lower states, in our DFT code, 9 runs (133 atoms): 13 to 32 s each on one H100.", "relaxations at each charge, in r²SCAN at the searches' cutoff, in our DFT code, 5 runs (133 atoms): 83 to 2,068 s each on 4 vCPUs (AMD EPYC 9755, Intel Xeon).", "the free atom in r²SCAN, in our DFT code (1 atoms): 193 s on 8 vCPUs (AMD EPYC).", "the free atom in r²SCAN+rVV10, in our DFT code (1 atoms): 156 s on 8 vCPUs (AMD EPYC).", "the free atom in PBEsol, in our DFT code (1 atoms): 48 s on 8 vCPUs (AMD EPYC).", "the free atom in HSE06, in our DFT code (1 atoms): 116 s on 8 vCPUs (AMD EPYC).", "the free atom in DD-PBE0, in our DFT code (1 atoms): 61 s on 8 vCPUs (AMD EPYC).", "the guest's own crystal, relaxed in r²SCAN, in our DFT code (2 atoms): 9 s on 8 vCPUs (AMD EPYC).", "the guest's own crystal, relaxed in r²SCAN+rVV10, in our DFT code (2 atoms): 16 s on 8 vCPUs (AMD EPYC).", "the guest's own crystal, relaxed in PBEsol, in our DFT code (2 atoms): 8 s on 8 vCPUs (AMD EPYC)."]}